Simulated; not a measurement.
{"formula": "La4PdIn12", "space_group": "Im-3m", "property": "optical response and colour of a metal", "method": {"name": "r²SCAN", "program": "dft", "known_error": "In our tests on 21 metals, its reflectance near 633 nm missed the measured one by 4 percentage points in the median, but by 19 to 28 in copper, TiN and AuAl₂, and in an earlier test by 38 in VN."}, "notes": ["The spectrum is that of independent particles, without local fields or spin–orbit coupling. The free electrons' damping isn't calculated, but taken as 0.1 eV. The transitions between bands are smeared by 0.1 eV, and their lifetimes, which would smooth peaks and dips, are left out.", "A reflectance is a flat surface's at normal incidence, and the colour is that of its mirror reflection in daylight. They and ε are means over polarisations. The film is free-standing and has that mean ε, and the sunlight is AM1.5G. The sphere is far smaller than the wavelength, and a value for a range is a mean over photon energy.", "r²SCAN misplaces the f levels of La, so the transitions from or to them are unreliable.", "The lowest plasmon is taken as the first energy at which ε₁ rises through zero with an ε₂ under 2, or under 5 if that zero is sharp. The strongest peak of energy loss can lie far higher. Over 8 eV ε₁ often grazes zero, so the plasmon can be many eV wide, and another zero could have counted. Its energy hasn't been tested against measurement."], "structure": {"cell": {"a": 9.597}, "sites": [["La", "8c", 0.25, 0.25, 0.25], ["Pd", "2a", 0, 0, 0], ["In", "12d", 0.25, 0, 0.5], ["In", "12e", 0.285, 0, 0]], "relaxed_in": "r²SCAN", "starting_structure": "a calculated one from the Alexandria database"}, "values": {"unscreened_plasma_energy_of_free_electrons_eV": 3.27, "lowest_plasmon_eV": 11.75, "interband_onset_eV": null, "reflectance_percent": {"450 nm": 63, "550 nm": 69, "633 nm": 70, "650 nm": 70}, "permittivity_at_633_nm": {"ε1": -15, "ε2": 25}, "interband_ε2": {"0.5 eV": 89, "0.75 eV": 65, "1 eV": 53, "1.25 eV": 40, "1.5 eV": 41, "2 eV": 23, "3 eV": 8.8, "5 eV": 8.4}, "plasmonic_quality_−ε1/ε2_at_633_nm": 0.62, "colour_CIELAB": {"L*": 86, "a*": 0, "b*": 5, "C*": 5}, "sunlight_absorbed_by_an_opaque_piece_percent": 32, "daylight_through_a_10_nm_film_percent": 21, "absorption_of_a_small_sphere_in_water_um2_per_um3": {"400 to 700 nm": 17, "700 to 1350 nm": 3.4}, "mean_interband_ε2_from_800_to_2500_nm": 54}, "ground_state": {"method": "r²SCAN", "program": "dft", "energy_above_hull_meV_per_atom": 0, "magnetic_order": "none"}, "notes_on_the_results": {"notes": ["With the transitions between bands, the lowest plasmon lies at 11.75 eV, where the mean ε₁ rises through zero and ε₂, with the free electrons' part, is 0.30.", "The mean ε₂ of the transitions between bands is already over 1 at 0.3 eV, the lowest energy that is looked at, so no onset is given. A clear window, in which it stays under 1 just above the plasmon, is looked for only where the plasmon lies under 5 eV.", "The absorption of a small sphere of it in water has no strong, clear peak between 0.5 and 5 eV, but rises to 63 μm² per μm³ by 5 eV. The sphere's plasmon needs ε₁ near −3.5 and a small ε₂."]}, "run_times": {"this_property": ["r²SCAN single point with independent-particle optics (17 atoms, 6×6×6 k-mesh, 285 bands, k·p interpolation between the k-points): 3.5 min on 4 vCPUs (AMD EPYC)."]}}